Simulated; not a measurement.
{"material": "amorphous Si₇₂Al₂₂Ca₆ oxynitride with 70% N", "family": "silicate glasses and oxynitrides", "design": {"base": "Si", "second": "Al", "second_percent": 22, "third": "Ca", "third_percent": 6, "fourth": null, "fourth_percent": 0, "nitrogen": 70}, "nominal_atomic_percent": {"Al": 9.34, "Ca": 2.55, "N": 40.28, "O": 17.26, "Si": 30.57}, "method": "One cell of this glass, which learned potentials quenched from the melt and DFT then relaxed. One cell's values scatter about the glass's. Springs kept the hot anions from pairing. So fast a quench leaves more disorder than a real glass has, and the composition may really crystallise or unmix. VASP then calculated the cells in r²SCAN+rVV10 at one k-point, without spin. A cell counts as relaxed if no force is over 0.15 eV/Å. A learned potential proposes how the ions follow a strain or a field, and directions in which it slides are pinned. That can leave one cell's modulus a fifth too high. The moduli are Voigt's averages, an upper bound. Neighbours are counted within 1.32 times the cation's usual distance to its three nearest anions, and their means are over the cations. The mean bond length averages each kind of bond's median. The formation energy is from the elements' crystals and molecules, whose runs had their own cutoff and k-meshes, with no correction. The electrons' responses are plain r²SCAN's. The spectrum is of independent electrons on a finer mesh, with the empty bands raised by HSE06's shift. Tauc's line is fitted where α is 30,000 to 200,000 per cm, and no gap is given where it ends well below the cells' lowest transitions. The index is at 633 nm, from ε∞ in a finite field, with that spectrum's dispersion.", "check_against_measurements": {"summary": "Against measurements on dense films and bulk glasses of oxides and oxynitrides, this method's mean error, and its root-mean-square error in a change, were: density 1% low and 5% (45 cases); Young's modulus 18% low and 21% (29 cases); index 1% high and 3% (34 cases); dielectric constant κ 3% low and 37% (76 cases); Tauc gap 13% low and 23% (31 cases, and 1 with no value). Over amorphous materials of all sorts, they were 1% high and 2% for 50 bond lengths, and 1% high and 13% for 53 coordination numbers. No formation energy or thermal conductivity was compared.", "properties": {"density": {"bar": "met", "least_change_taken_as_resolved": "12%"}, "Young's modulus": {"bar": "missed, with an error in a change of 21% (23% among films), against a bar of 11% and 64% for predicting no change", "least_change_taken_as_resolved": "26%"}, "refractive index": {"bar": "missed, with an error in a change of 4.1% among films, against a bar of 3.5% and 19% for predicting no change", "least_change_taken_as_resolved": "7%"}, "dielectric constant κ": {"bar": "missed, with an error in a change of 37% (45% among films), against a bar of 15% and 90% for predicting no change", "least_change_taken_as_resolved": "45%"}, "Tauc gap": {"bar": "missed, with an error in a change of 23%, against a bar of 9% and 39% for predicting no change", "least_change_taken_as_resolved": "26%"}, "mean bond length": {"bar": "missed, with an error in a change of 2.7% among films, against a bar of 2% and 22% for predicting no change", "least_change_taken_as_resolved": "4%"}, "mean coordination number": {"bar": "missed, with an error in a change of 13% (15% among films), against a bar of 10% and 69% for predicting no change", "least_change_taken_as_resolved": "17%"}}}, "atoms_in_the_cell": {"Al": 9, "Ca": 3, "N": 41, "O": 17, "Si": 31}, "density_g_per_cm3": 2.839, "youngs_modulus_gpa": 168.66, "mean_coordination": 4.163, "mean_bond_length_angstrom": 1.825, "formation_energy_ev_per_atom": -1.655, "static_dielectric_constant": 7.867, "refractive_index": 1.876, "tauc_gap_ev": 4.765, "bulk_modulus_gpa": 107.85, "shear_modulus_gpa": 68.043, "electronic_dielectric_constant": 3.427, "hse06_gap_between_levels_at_gamma_ev": 3.12, "failures": [], "structure_from_the_learned_potential": {"cubic_cell_side_angstrom": 10.694, "positions_angstrom": {"Al": [[9.874, 6.479, 1.06], [0.14, 9.29, 4.849], [10.131, 1.928, 10.337], [1.24, 10.502, 2.291], [6.601, 5.8, 2.014], [5.645, 3.053, 0.923], [6.969, 4.117, 8.447], [1.706, 4.01, 10.073], [3.312, 4.88, 2.321]], "Ca": [[8.603, 0.992, 2.648], [3.343, 8.343, 6.627], [7.811, 7.12, 9.292]], "N": [[9.252, 0.87, 7.1], [0.739, 10.195, 0.525], [9.181, 5.201, 10.586], [7.181, 3.203, 10.152], [7.31, 2.837, 7.158], [0.277, 0.194, 3.932], [2.85, 6.504, 2.996], [8.514, 6.897, 2.512], [5.62, 5.997, 3.558], [9.421, 5.476, 5.007], [2.343, 2.028, 5.318], [1.242, 4.734, 5.903], [9.259, 8.16, 0.236], [7.716, 1.374, 4.75], [2.936, 6.234, 7.444], [1.791, 3.99, 1.395], [1.442, 2.052, 10.418], [4.275, 8.481, 4.575], [0.745, 4.99, 8.858], [4.938, 4.837, 1.097], [9.681, 2.962, 8.897], [7.772, 7.236, 6.515], [6.548, 1.351, 1.049], [9.282, 9.018, 8.011], [0.257, 7.702, 3.865], [5.249, 9.599, 0.178], [8.712, 0.662, 9.899], [3.63, 3.606, 6.822], [8.59, 5.189, 7.958], [3.63, 4.184, 4.093], [5.894, 0.833, 9.025], [7.085, 10.067, 6.676], [1.993, 1.446, 2.496], [9.717, 2.871, 1.229], [7.449, 9.682, 2.054], [5.197, 1.254, 6.217], [0.853, 7.351, 1.14], [0.346, 3.168, 3.822], [6.71, 7.226, 0.727], [5.472, 5.181, 8.718], [2.342, 9.192, 2.752]], "O": [[0.967, 9.04, 6.505], [4.689, 9.724, 7.968], [0.426, 0.265, 8.757], [0.829, 8.31, 9.226], [7.385, 4.194, 1.873], [5.178, 5.518, 6.102], [3.267, 4.519, 9.707], [4.235, 7.022, 10.361], [10.678, 6.768, 7.146], [4.002, 2.325, 0.838], [6.144, 3.497, 4.688], [4.694, 8.119, 2.167], [9.057, 9.504, 5.366], [10.402, 5.31, 2.525], [3.057, 0.034, 9.59], [9.844, 3.159, 6.187], [4.837, 10.649, 2.688]], "Si": [[4.266, 5.165, 7.429], [4.654, 10.409, 9.53], [4.355, 7.118, 3.561], [9.489, 10.686, 8.528], [2.585, 3.855, 5.381], [6.668, 2.325, 5.655], [8.914, 6.072, 6.549], [1.522, 0.38, 9.972], [2.448, 2.344, 1.188], [6.061, 10.487, 1.555], [1.377, 5.633, 7.406], [8.165, 8.775, 6.675], [1.602, 7.623, 2.666], [8.003, 8.223, 1.47], [9.011, 2.525, 7.393], [3.761, 2.063, 6.22], [5.815, 0.154, 7.413], [4.527, 5.377, 10.192], [8.374, 3.869, 0.62], [9.794, 4.644, 9.053], [10.52, 4.139, 5.159], [1.224, 1.633, 4.009], [8.324, 0.289, 5.809], [3.952, 9.388, 3.183], [0.155, 8.345, 7.755], [0.248, 8.569, 0.12], [0.22, 3.765, 2.206], [5.189, 7.948, 0.59], [9.734, 6.509, 3.637], [7.157, 1.412, 10.113], [5.17, 4.791, 4.639]]}}, "structure_relaxed_by_dft": {"cubic_cell_side_angstrom": 10.676, "positions_angstrom": {"Al": [[9.861, 6.473, 1.048], [0.15, 9.269, 4.833], [10.114, 1.908, 10.31], [1.226, 10.491, 2.289], [6.618, 5.812, 2.025], [5.647, 3.057, 0.928], [6.958, 4.107, 8.435], [1.717, 3.995, 10.05], [3.317, 4.873, 2.328]], "Ca": [[8.598, 0.986, 2.648], [3.346, 8.338, 6.626], [7.796, 7.118, 9.258]], "N": [[9.264, 0.856, 7.064], [0.734, 10.184, 0.525], [9.159, 5.197, 10.565], [7.155, 3.2, 10.142], [7.297, 2.82, 7.152], [0.263, 0.201, 3.924], [2.855, 6.5, 3.0], [8.487, 6.878, 2.487], [5.625, 6.001, 3.568], [9.396, 5.469, 4.983], [2.322, 2.018, 5.337], [1.245, 4.732, 5.894], [9.241, 8.152, 0.216], [7.691, 1.358, 4.733], [2.927, 6.236, 7.443], [1.801, 3.986, 1.388], [1.452, 2.053, 10.389], [4.271, 8.486, 4.575], [0.743, 4.976, 8.85], [4.927, 4.832, 1.11], [9.662, 2.95, 8.875], [7.714, 7.205, 6.47], [6.549, 1.356, 1.06], [9.265, 8.977, 7.984], [0.25, 7.692, 3.842], [5.215, 9.599, 0.203], [8.693, 0.656, 9.867], [3.627, 3.591, 6.836], [8.565, 5.19, 7.949], [3.631, 4.169, 4.088], [5.885, 0.827, 9.016], [7.082, 10.038, 6.672], [1.984, 1.455, 2.491], [9.704, 2.864, 1.221], [7.439, 9.666, 2.055], [5.191, 1.242, 6.215], [0.859, 7.345, 1.132], [0.349, 3.171, 3.81], [6.687, 7.223, 0.71], [5.479, 5.2, 8.717], [2.336, 9.189, 2.751]], "O": [[0.969, 9.019, 6.482], [4.699, 9.682, 7.967], [0.427, 0.262, 8.739], [0.84, 8.302, 9.205], [7.365, 4.188, 1.871], [5.146, 5.524, 6.095], [3.278, 4.499, 9.673], [4.198, 7.013, 10.359], [10.665, 6.748, 7.142], [4.014, 2.299, 0.819], [6.149, 3.504, 4.698], [4.693, 8.116, 2.178], [9.038, 9.465, 5.338], [10.383, 5.305, 2.502], [3.041, 0.022, 9.545], [9.811, 3.169, 6.165], [4.84, 10.65, 2.712]], "Si": [[4.255, 5.163, 7.438], [4.641, 10.397, 9.521], [4.36, 7.119, 3.573], [9.471, 10.654, 8.495], [2.592, 3.845, 5.381], [6.649, 2.311, 5.649], [8.854, 6.04, 6.519], [1.519, 0.381, 9.953], [2.46, 2.337, 1.183], [6.05, 10.479, 1.571], [1.374, 5.622, 7.4], [8.143, 8.734, 6.64], [1.607, 7.613, 2.662], [7.984, 8.213, 1.447], [9.0, 2.505, 7.37], [3.739, 2.034, 6.259], [5.813, 0.15, 7.403], [4.522, 5.371, 10.187], [8.359, 3.861, 0.619], [9.772, 4.632, 9.032], [10.506, 4.142, 5.145], [1.222, 1.636, 4.012], [8.315, 0.277, 5.788], [3.943, 9.392, 3.191], [0.16, 8.322, 7.735], [0.252, 8.558, 0.114], [0.228, 3.757, 2.194], [5.163, 7.945, 0.593], [9.708, 6.5, 3.617], [7.147, 1.408, 10.099], [5.163, 4.785, 4.635]]}}, "run_times": ["melt and quench on the learned potential PET-MAD-S 1.6 (with VASP's single points, to correct its pressure), 6 runs (97 to 101 atoms): 5,475 to 7,598 s each on 4 vCPUs (AMD EPYC).", "r²SCAN+rVV10 relaxation in VASP, 6 runs (97 to 101 atoms): 233 to 473 s each on 16 vCPUs (AMD EPYC).", "r²SCAN response to a field in VASP, 4 runs (97 to 101 atoms): 727 to 1,452 s each on 16 vCPUs (AMD EPYC).", "r²SCAN+rVV10 force constants in VASP, 4 runs (97 to 101 atoms): 351 to 708 s each on 16 vCPUs (AMD EPYC).", "r²SCAN+rVV10 elastic constants in VASP, 6 runs (97 to 101 atoms): 452 to 897 s each on 16 vCPUs (AMD EPYC, Intel Xeon).", "HSE06 levels in VASP, 4 runs (97 to 101 atoms): 86 to 146 s each on 16 vCPUs (AMD EPYC).", "r²SCAN optical spectrum in VASP, 4 runs (97 to 101 atoms): 340 to 694 s each on 16 vCPUs (AMD EPYC)."]}